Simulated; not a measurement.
{"step": "SiH3CH3* → CH3* + SiH3*", "face": "δ-Ni₂Si(100)", "about": "Part of a network of reactions for the thermal atomic layer deposition of Ni2Si on itself. The slab was cut from the crystal at rev-vdW-DF2's lattice (a = 5.016, b = 3.715, c = 7.040 Å), and is 6.9 Å thick, with its lowest 44% of atoms held and Ni outermost. In rev-vdW-DF2 it had the lowest surface energy, by only 1 to 3%, of 57 endings of 9 low-index faces that aren't polar, each in its smallest cell, at chemical potentials midway between those of the film's equilibria with its two neighbouring solids. In rev-vdW-DF2's tests of this slab with Cl, CO and an adatom, a finer k-mesh than the energies' moved an energy of adsorption by up to 0.007 eV (0.5%), a wider cell (where the site was the same) by 0.009 eV (0.7%), and more held layers by 0.07 eV (5.0%), where the percentages are of those energies' mean size. The film is taken to be this form of the crystal, though it may grow in another, or be amorphous.", "method": "Plane-wave PAW DFT in our DFT code. rev-vdW-DF2 made the structures and vibrations, from starts that learned potentials proposed, and r²SCAN+rVV10, optB88-vdW and RPBE are single points on those structures. optB88-vdW is close kin to rev-vdW-DF2, so their agreement shows little, and RPBE has no dispersion, so it binds large fragments too weakly. A star marks what is adsorbed. Each fragment is alone in its cell on a clean face, where a film that grows is crowded and rough. Energies are electronic, with no zero-point energy unless they say so. The slab is Ni48Si24, with its lowest 32 atoms held, in a cell of 1.05 nm² by 22.5 Å, with a dipole correction. Its k-mesh is 2×2 shifted for structures and 3×3 for energies, which are extrapolated from a Gaussian smearing of 0.2 eV. Each energy had a search for lower electronic states. rev-vdW-DF2's also tested for a magnet, and the other methods have spin only where it found one. Wavenumbers are with the slab held still, so by the reduced mass the stretch of a bond to one of its atoms is too low, by up to about half where that atom is much the lighter. Reactants and products are each at their lowest found, and apart, from runs that aren't among those timed here. For a metal complex that any cycle doses, a whole silane, H2, O2, O3 and N2O, that is only among the forms in which it lands from the gas. Free molecules and solids were relaxed in rev-vdW-DF2 too, in cells and meshes of their own, and each method has one cutoff for them and the slab. Atoms count as bonded within 1.22 times the sum of their covalent radii plus 0.1 Å, and hollows of different stacking aren't told apart.", "search": "The learned potential PET-MAD began 36 scans and 80 guesses with the bonds half made, and refined the lowest, which it also tried at 24 other places. Another learned potential climbed from 32 copies of the lowest tops. DFT tried 1 of the lowest paths, and a lower one may exist. Moves between sites and conformers are taken to be faster than the step. One calculator jumped between all these structures, which is the likely cause of any warning on its trajectory's energy.", "known_errors": ["Against 15 barriers of small molecules on Ru, Rh, Ir and NiAl, derived from measurements (three are those of functionals that match molecular beams, one of them RPBE), the mean absolute error was 0.41 eV (46% of the mean size) in rev-vdW-DF2, 0.50 (55%) in r²SCAN+rVV10, 0.35 (39%) in optB88-vdW and 0.16 (18%) in RPBE. On average rev-vdW-DF2 put the 7 from the gas 0.56 eV (77%) too low, the 5 splittings on the surface 0.29 eV (31%) too low and the 3 recombinations 0.28 eV (22%) too high. In rev-vdW-DF2, 29 differences between them of over 0.2 eV (0.87 on average) were 58% off, and 86% had the right sign. So rev-vdW-DF2 missed our pass mark (0.2 eV and 25%, with differences under 50% off and 85% right in sign). RPBE met it. Trends between faces are barely tested. No measured case had a halogen, a precursor or a large ligand, or was on Mo or a silicide.", "A random 162 steps were searched again on PET-MAD alone, about three times as hard and from another seed. In rev-vdW-DF2 its top was over 0.1 eV lower (about 14% of a typical barrier) in 24, and that much higher in 11. Only 10 of the lower ones were converged saddles that lead to the products, and those were at most 0.5 eV lower.", "As a test of the program alone, VASP made r²SCAN+rVV10 single points on the same structures for 1099 steps of smaller fragments without spin. Its barriers differed from our DFT code's by a mean 0.004 eV (0.6% of their mean size), and by at most 0.03."], "outcome": "The top is a saddle that was converged on DFT's forces, with a negative curvature along its mode. DFT relaxations from its two sides gave the structures before and after it. Those could stop at 0.05 eV/Å, so either may be a shelf and no true minimum. The C–Si distance is already 2.64 Å in the minimum before this saddle, which is past what counts as a bond. ", "top_above_the_reactants_eV": {"rev-vdW-DF2": 0.93, "r²SCAN+rVV10": 0.93, "optB88-vdW": 0.99, "RPBE": 1.12, "range": "0.19 eV, 19% of their mean size (0.06 eV without RPBE)"}, "top_above_the_free_molecule_eV": {"rev-vdW-DF2": -0.87, "r²SCAN+rVV10": -1.17, "optB88-vdW": -0.67, "RPBE": 0.07, "range": "1.24 eV, 178% of their mean size (0.50 eV without RPBE)", "signs": "differ, but only by RPBE's"}, "reaction_energy_eV": {"rev-vdW-DF2": -0.04, "r²SCAN+rVV10": -0.16, "optB88-vdW": 0.1, "RPBE": 0.16, "range": "0.32 eV, 278% of their mean size (0.26 eV without RPBE)", "signs": "differ"}, "rates": {"about": "By transition-state theory, at kT/h over the highest in free energy of the top and the two sides, with no tunnelling, diffusion or count of equivalent paths. Where two fragments meet, a constant is per site, and is to be multiplied by both coverages. The adsorbate's atoms vibrate harmonically on a rigid slab, with imaginary modes and those under 50 cm⁻¹ raised to that, which understates the entropy of what is loosely bound.", "°C": [200, 300, 400], "forward": {"rev-vdW-DF2_zero_point_change_to_the_top_eV": -0.06, "rev-vdW-DF2_prefactor_over_the_top_at_300_°C_per_s": "2.8e+12", "log10_rate_constant_per_s": {"rev-vdW-DF2": [3.2, 4.8, 6.0], "r²SCAN+rVV10": [3.1, 4.8, 6.0], "optB88-vdW": [2.5, 4.3, 5.5], "RPBE": [1.2, 3.2, 4.6], "range": [2.0, 1.6, 1.4], "range_without_RPBE": [0.7, 0.5, 0.5]}}, "backward": {"rev-vdW-DF2_zero_point_change_to_the_top_eV": -0.04, "rev-vdW-DF2_prefactor_over_the_top_at_300_°C_per_s": "2.6e+13", "log10_rate_constant_per_s": {"rev-vdW-DF2": [3.5, 5.3, 6.6], "r²SCAN+rVV10": [2.2, 4.2, 5.6], "optB88-vdW": [4.2, 5.9, 7.1], "RPBE": [3.6, 5.4, 6.6], "range": [2.0, 1.7, 1.5], "range_without_RPBE": [2.0, 1.7, 1.5]}}, "from_the_gas": {"about": "Of an ideal gas that is trapped at every collision, and then either leaves or takes this step, on 15 sites a nm².", "collisions_per_site_and_s_at_10_Pa": [12000.0, 11000.0, 10000.0], "log10_chance_per_collision": {"rev-vdW-DF2": [0.0, 0.0, 0.0], "r²SCAN+rVV10": [0.0, 0.0, 0.0], "optB88-vdW": [0.0, 0.0, 0.0], "RPBE": [-4.5, -4.3, -4.2], "range": [4.5, 4.3, 4.2], "range_without_RPBE": [0.0, 0.0, 0.0]}}}, "in_rev-vdW-DF2": {"apart": {"SiH3CH3*": "Si to 2 Ni; H to 1 Ni (×2)", "CH3*": "C to 1 Ni and 1 Si; H to 1 Ni", "SiH3*": "Si to 3 Ni; H to 1 Ni (×2)"}, "along_the_path": {"before": {"eV_against_the_top_on_the_structures_mesh": -0.18, "parting_C1–Si5_Å": 2.64, "bonded": "C to 1 Ni; Si to 2 Ni and 1 Si; H to 1 Ni"}, "top": {"eV_against_the_top_on_the_structures_mesh": 0.0, "parting_C1–Si5_Å": 3.36, "bonded": "C to 1 Ni; Si to 3 Ni and 1 Si; H to 1 Ni"}, "after": {"eV_against_the_top_on_the_structures_mesh": -0.3, "parting_C1–Si5_Å": 3.84, "bonded": "C to 2 Ni; H to 1 Ni (×3); Si to 3 Ni"}}, "at_the_top": {"bonds_to_the_slab_Å": {"C1–Ni(s)": [2.0], "Si5–Ni(s)": [2.29, 2.46, 2.59], "Si5–Si(s)": [2.91], "H6–Ni(s)": [1.57]}, "own_bonds_Å": {"C1–H2": 1.1, "C1–H3": 1.14, "C1–H4": 1.1, "Si5–H6": 1.71, "Si5–H7": 1.5, "Si5–H8": 1.5}, "bader_charge_e": -0.14, "bader_charges_e": {"C1": -0.21, "H2": 0.03, "H3": -0.07, "H4": 0.02, "Si5": 1.79, "H6": -0.45, "H7": -0.61, "H8": -0.65}, "work_function_eV": {"clean": 4.95, "with_it": 4.89}, "d_band_centre_of_the_bonded_atoms_when_clean_eV": -1.52, "largest_move_of_a_slab_atom_Å": 0.29, "wavenumbers_cm-1": "29i 111 124 184 195 226 373 397 412 598 610 692 704 892 1098 1176 1300 1373 1621 2079 2116 2572 2950 3035", "structure_Å": "C1 0.00 0.00 1.64; H2 0.40 0.84 2.23; H3 0.86 -0.74 1.61; H4 -0.79 -0.54 2.18; Si5 -2.68 2.00 1.31; H6 -3.47 3.48 1.61; H7 -1.60 2.35 2.29; H8 -3.61 1.04 1.99; Ni(s) -0.81 0.96 0.09; Ni(s) -2.86 1.69 -1.25; Si(s) -1.34 3.38 -0.87; Ni(s) -3.57 3.69 0.05"}}, "doubts": ["Some of these results are doubtful; see the notes after them."], "notes_on_the_results": {"doubts": ["On PET-MAD the molecule broke as it landed in 7 of 40 tries, so it probably also has a faster way to split than this one."]}, "run_times": ["a search for a fragment's poses with the learned potential PET-MAD (80 atoms): 400 s on 16 vCPUs (AMD EPYC).", "a search for a step's saddles with the learned potential PET-MAD (80 atoms): 3,105 s on 16 vCPUs (AMD EPYC).", "rev-vdW-DF2 search for a saddle and its ends in our DFT code, with the learned potential PET-MAD choosing the steps, 2 runs (80 atoms): 184 to 970 s each on 16 vCPUs (AMD EPYC, Intel Xeon).", "rev-vdW-DF2 relaxation of a slab in our DFT code (72 atoms): 23 s on 16 vCPUs (AMD EPYC).", "rev-vdW-DF2 single point on a slab in our DFT code, with a search for lower electronic states, 3 runs (72 to 80 atoms): 21 to 228 s each on 16 vCPUs (AMD EPYC).", "r²SCAN+rVV10 single point on a slab in our DFT code, with a search for lower electronic states, 2 runs (72 to 80 atoms): 89 to 374 s each on 16 vCPUs (AMD EPYC, Intel Xeon).", "optB88-vdW single point on a slab in our DFT code, with a search for lower electronic states, 2 runs (72 to 80 atoms): 32 to 179 s each on 16 vCPUs (AMD EPYC, Intel Xeon).", "RPBE single point on a slab in our DFT code, with a search for lower electronic states, 2 runs (72 to 80 atoms): 26 to 120 s each on 16 vCPUs (AMD EPYC, Intel Xeon).", "searches for saddles and their ends with a learned potential, and not DFT (80 atoms): 38 s on one shared H100.", "rev-vdW-DF2 force constants of an adsorbate by finite differences in our DFT code, 2 runs (80 atoms): 286 to 519 s each on 16 vCPUs (AMD EPYC, Intel Xeon)."]}